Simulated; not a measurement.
{"formula": "LaMg2Pd", "space_group": "Cmcm", "property": "optical response and colour of a metal", "method": {"name": "r²SCAN", "program": "dft", "known_error": "In our tests on 21 metals, its reflectance near 633 nm missed the measured one by 4 percentage points in the median, but by 19 to 28 in copper, TiN and AuAl₂, and in an earlier test by 38 in VN."}, "notes": ["The spectrum is that of independent particles, without local fields or spin–orbit coupling. The free electrons' damping isn't calculated, but taken as 0.1 eV. The transitions between bands are smeared by 0.1 eV, and their lifetimes, which would smooth peaks and dips, are left out.", "A reflectance is a flat surface's at normal incidence, and the colour is that of its mirror reflection in daylight. They and ε are means over polarisations. The film is free-standing and has that mean ε, and the sunlight is AM1.5G. The sphere is far smaller than the wavelength, and a value for a range is a mean over photon energy.", "r²SCAN misplaces the f levels of La, so the transitions from or to them are unreliable.", "The lowest plasmon is taken as the first energy at which ε₁ rises through zero with an ε₂ under 2, or under 5 if that zero is sharp. The strongest peak of energy loss can lie far higher. Over 8 eV ε₁ often grazes zero, so the plasmon can be many eV wide, and another zero could have counted. Its energy hasn't been tested against measurement."], "structure": {"cell": {"a": 4.354, "b": 10.469, "c": 8.35}, "sites": [["La", "4c", 0, 0.0598, 0.25], ["Mg", "8f", 0, 0.3456, 0.0543], ["Pd", "4c", 0, 0.7781, 0.25]], "relaxed_in": "r²SCAN", "starting_structure": "a calculated one from the Materials Project"}, "values": {"unscreened_plasma_energy_of_free_electrons_eV": 3.24, "least_unscreened_plasma_energy_over_polarisations_eV": 2.17, "polarisation_of_plasmon_and_onset": "along a", "lowest_plasmon_eV": 10.89, "interband_onset_eV": null, "reflectance_percent": {"450 nm": 58, "550 nm": 63, "633 nm": 64, "650 nm": 64}, "permittivity_at_633_nm": {"ε1": -9.2, "ε2": 21}, "interband_ε2": {"0.5 eV": 61, "0.75 eV": 44, "1 eV": 32, "1.25 eV": 27, "1.5 eV": 26, "2 eV": 20, "3 eV": 7.9, "5 eV": 6.0}, "plasmonic_quality_−ε1/ε2_at_633_nm": 0.43, "colour_CIELAB": {"L*": 83, "a*": -1, "b*": 5, "C*": 5}, "sunlight_absorbed_by_an_opaque_piece_percent": 38, "daylight_through_a_10_nm_film_percent": 26, "width_of_hyperbolic_range_eV": 0.0, "absorption_of_a_small_sphere_in_water_um2_per_um3": {"400 to 700 nm": 22, "700 to 1350 nm": 5.1}, "mean_interband_ε2_from_800_to_2500_nm": 36}, "ground_state": {"method": "r²SCAN", "program": "dft", "energy_above_hull_meV_per_atom": 0, "magnetic_order": "none"}, "notes_on_the_results": {"notes": ["The free electrons' plasma energy is 3.24 eV (4.1 along a, 2.2 along b and 3.1 along c). The plasmon is given for light polarised along a, where the crystal conducts best. With the transitions between bands, the lowest plasmon lies at 10.89 eV, where that polarisation's ε₁ rises through zero and ε₂, with the free electrons' part, is 0.71.", "Up to 8 eV, the mean ε₂ of the transitions between bands has a local peak of 7.0 at 4.1 eV. For light polarised along a, the ε₂ of the transitions between bands is already over 1 at 0.3 eV, the lowest energy that is looked at, so no onset is given. A clear window, in which it stays under 1 just above the plasmon, is looked for only where the plasmon lies under 5 eV.", "At 633 nm, depending on the polarisation, it reflects 67% along a, 66% along b and 59% along c, a contrast of 8 points.", "Between 0.5 and 5 eV, a small sphere of it in water absorbs with its most prominent peak at 3.56 eV, where its cross-section for each volume is 66 μm² per μm³ and ε is −3.0 + 4.8i for the polarisation that absorbs most. By 5 eV that cross-section has risen further, to 84. The sphere's plasmon needs ε₁ near −3.5 and a small ε₂.", "From 0.3 eV, the lowest energy that is looked at, to 1.70 eV, ε₁ is negative for one polarisation and positive for another, and that is the widest of several such stretches. But to count as hyperbolic it has to be larger in size than ε₂ in both, and no such range is 0.05 eV wide. Within that stretch it comes nearest at 1.32 eV, where ε is −7.6 + 27i along a, 9.6 + 32i along b and −6.6 + 22i along c."]}, "run_times": {"this_property": ["r²SCAN single point with independent-particle optics (8 atoms, 400 k-points, 88 empty bands): 27 min on 4 vCPUs (Intel Xeon)."]}}